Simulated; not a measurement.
{"formula": "CaSO4·2H2O", "space_group": "C2/c", "property": "band gap under pressure", "method": {"name": "r²SCAN+rVV10, from cells of slightly less and more volume with the shape and atoms relaxed, at 0 K", "program": "dft", "known_error": "In our tests of r²SCAN on nine mostly stiff crystals without moments, the gap's dE/d ln V was on average 1.0 eV from the measured one and its dE/dP 7 meV per GPa, though a soft crystal's error per GPa can be many times that."}, "notes": ["Its molecules, chains or layers are only weakly bound to one another, so the modulus, and any slope per GPa, is rough.", "The remaining notes are on the crystal's structure and ground state.", "The gap in r²SCAN+rVV10 is typically 20 to 30% too narrow, by our tests."], "caution": "Some of these results are doubtful; see the notes after them.", "values": {"gap_slope_with_pressure_meV_per_GPa": 125, "gap_slope_with_log_volume_eV": -5.03, "least_direct_gap_slope_with_log_volume_eV": -5.03, "hydrostatic_bulk_modulus_GPa": 40.3}, "measured": ["Measured: bulk modulus 42.5 GPa (gypsum, isotropic polycrystal average).", "Measured: bulk modulus 40 GPa (gypsum).", "Measured: bulk modulus 42.5 GPa (gypsum, single crystal, 298 K, adiabatic)."], "structure": {"cell": {"a": 5.602, "b": 15.268, "c": 6.236, "beta": 116.23}, "sites": [["Ca", "4e", 0, 0.174, 0.25], ["H", "8f", -0.0216, 0.4248, 0.0391], ["H", "8f", 0.2455, 0.4975, 0.5171], ["S", "4e", 0, 0.8303, 0.25], ["O", "8f", 0.1502, 0.2259, 0.6576], ["O", "8f", 0.1842, 0.1157, 0.9531], ["O", "8f", 0.2112, 0.4352, 0.521]], "relaxed_in": "r²SCAN+rVV10", "starting_structure": "a calculated one from the Materials Project"}, "ground_state": {"method": "r²SCAN+rVV10", "program": "dft", "energy_above_hull_meV_per_atom": 19, "band_gap_eV": 6.26, "magnetic_order": "none"}, "notes_on_the_results": {"notes": ["With 2% less and more volume (steps of 0.02 in ln V), and the shape and atoms relaxed, the pressure changes by +0.86 and −0.75 GPa, which is a bulk modulus of 40.3 GPa. Each 1% of volume changes a by 0.29%, b by 0.15% and c by 0.31%, and the angles too.", "The r²SCAN+rVV10 gap changes by +102 meV when squeezed and by −99 meV when stretched, so dE/d ln V is −5.03 eV and dE/dP is 125.0 meV per GPa.", "The gap stays direct, so the least direct gap has nearly the same slope.", "Its elastic constants didn't settle whether the structure is mechanically stable, and these results are for it with its symmetry kept.", "The remaining notes are on the crystal's structure and ground state.", "Another structure of this formula, a measured one (COD 2300258) in space group C2/c too but with its atoms arranged differently, lies 17 meV per atom below the crystal."]}, "run_times": {"this_property": ["r²SCAN+rVV10 relaxation in a fixed cell, 7 runs (24 atoms, 192 k-points): from 11 s (1 step) to 30 s (7 steps) on 16 vCPUs (AMD EPYC), summing to 2.5 min.", "r²SCAN+rVV10 single point with band energies, 3 runs (24 atoms, bands at 64 k-points): from 8 s (40 k-points) to 10 s (48 k-points) on 16 vCPUs (AMD EPYC), summing to 26 s.", "Together these used 47 vCPU-minutes."]}}